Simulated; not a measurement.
{"formula": "Rb3Tl(SeO4)2", "space_group": "P-3m1", "property": "refractive index and optical absorption", "method": {"name": "r²SCAN by independent particles, moved to HSE06's gap, without excitons, local fields, phonons or spin–orbit coupling", "program": "dft", "known_error": "In our tests on 54 crystals with direct gaps over 1.2 eV, it missed the refractive index measured below the gap by 3% on average, while Abbe numbers were about a quarter too high, and absorption near the edge was often only half the measured."}, "notes": ["If p, d or f levels of Tl form a band edge, spin–orbit coupling mixes them, which can brighten a weak or forbidden transition, though not one that parity forbids.", "The onsets share the error of HSE06's gap. In our tests on 56 compounds of Tl, Pb or Bi, HSE06 without spin–orbit coupling missed the measured gap by 0.5 eV on average, and was usually too wide.", "The remaining notes are on the crystal's structure and ground state.", "The gap in r²SCAN is typically 20 to 30% too narrow, by our tests.", "With spin–orbit coupling a gap in r²SCAN is usually too narrow, so it needn't be nearer the real one than the gap without."], "caution": "Some of these results are doubtful; see the notes after them.", "structure": {"cell": {"a": 6.24, "c": 8.054}, "sites": [["Rb", "1a", 0, 0, 0], ["Rb", "2d", "1/3", "2/3", 0.33], ["Tl", "1b", 0, 0, 0.5], ["Se", "2d", "1/3", "2/3", 0.7926], ["O", "2d", "1/3", "2/3", 0.9951], ["O", "6i", 0.1902, 0.8098, 0.7182]], "relaxed_in": "r²SCAN", "starting_structure": "a calculated one from the Alexandria database"}, "values": {"refractive_index_at_long_wavelengths": 1.71, "electronic_permittivity": 2.92, "refractive_index_at_589_nm": 1.74, "refractive_index_at_589_nm_by_polarisation": {"across c": 1.73, "along c": 1.76}, "birefringence_at_long_wavelengths": 0.027, "birefringence_at_589_nm": 0.029, "abbe_number": 36, "onset_of_direct_absorption_at_1_per_μm_eV": 5.44, "onset_above_band_gap_eV": 0.61, "onset_of_direct_absorption_at_10_per_μm_eV": 5.51, "direct_absorption_at_589_nm_per_μm": 0, "efficiency_of_an_ideal_solar_cell_0.5_μm_thick_by_direct_absorption_percent": 0.0}, "ground_state": {"method": "r²SCAN", "program": "dft", "energy_above_hull_meV_per_atom": 19, "magnetic_order": "none"}, "notes_on_the_results": {"notes": ["Every transition is moved up by 0.91 eV, which makes the least direct gap 5.40 eV, as in HSE06. The band gap in HSE06 is 4.83 eV, and without phonons nothing is absorbed between the two.", "The transition across r²SCAN's least direct gap, at A, is forbidden or nearly so: its Kane energy 2|p|²/m is under 0.01 eV. The first transition at that point whose mean Kane energy is 1 eV or more lies 0.18 eV higher.", "The polarisations' onsets lie close together: their spread, from where one reaches 1 per μm to where all do, is 0.02 eV.", "Up to 12 eV, the mean ε₂, smoothed by 0.1 eV, has peaks of 2.6 at 5.8 eV, 3.9 at 7.1 eV, 2.7 at 9.6 eV and 3.4 at 10.8 eV.", "Spin–orbit coupling, which is left out, narrows the least direct gap by 0.16 eV, and may move the onsets by as much."]}, "run_times": {"this_property": ["HSE06 single point with band energies (14 atoms, 18 k-points, bands at 2 k-points): 17 s on 16 vCPUs (Intel Xeon).", "r²SCAN single point with independent-particle optics (14 atoms, 100 k-points, 113 bands, k·p interpolation between the k-points): 50 s on 4 vCPUs (Intel Xeon).", "r²SCAN single point with independent-particle optics (14 atoms, 100 k-points, 1 k-point for the optics, 29 empty bands): 17 s on 4 vCPUs (Intel Xeon).", "Together these used 9.0 vCPU-minutes."]}}